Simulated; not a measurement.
{"formula": "SrNi2V2O8·2H2O", "space_group": "C2/m", "property": "relaxed structure and formation energy", "method": {"name": "r²SCAN+U (U = 2.4 eV on Ni and 1 eV on V)", "program": "dft", "known_error": "On oxides and halides with a U in our tests, it missed measured formation enthalpies by 0.03 eV per atom and volumes by 1% on average. Its competing phases and elements may have used any of our builds. Put on one zero, their energies agreed within 0.13 meV per atom in nine of ten, but about one magnetic run in fifty ended in another state."}, "notes": ["A learned potential took the relaxation's first steps, and DFT finished it. No distortion of lower symmetry was looked for, except any that an order of spins or orbitals brings, so the crystal may be unstable against one.", "The hull is built from a list of measured and predicted phases of these elements, in the same method. Most of those were relaxed by a learned potential and then loosely by DFT, which in a few left the potential's cell as it was.", "The energies of the metals with a U, and of O₂, F₂ and Cl₂, each have a shift that is fitted to measured formation enthalpies.", "The formation energy leaves out zero-point energy, which matters with so much hydrogen.", "A label such as O1 counts that element's sites, in the structure's order.", "Our list of phases has no other structure of this formula, so none was compared.", "Its gap is called direct or indirect in the zone of the magnetic cell, which is twice as large as the crystal's primitive cell and folds its bands.", "In our tests on oxides of divalent Mn or Ni, the gap in r²SCAN with a U was mostly too narrow, by up to 1.8 eV.", "r²SCAN+U can choose the wrong magnetic order, or give one to a crystal that really has none."], "caution": "Some of these results are doubtful; see the notes after them.", "structure": {"cell": {"a": 9.305, "b": 6.143, "c": 7.59, "beta": 114.76}, "sites": [["Sr", "2a", 0, 0, 0], ["Ni", "4f", 0.25, 0.25, 0.5], ["V", "4i", 0.4181, 0, 0.2274], ["O", "4i", 0.1816, 0, 0.6357], ["O", "4i", 0.2865, 0, 0.9934], ["O", "4i", 0.3043, 0, 0.3608], ["O", "8j", 0.0324, 0.2692, 0.2727], ["H", "4i", 0.0747, 0, 0.6279], ["H", "4i", 0.2443, 0, 0.7851]], "relaxed_in": "r²SCAN+U (U = 2.4 eV on Ni and 1 eV on V)", "before_relaxation": {"source": "a calculated one from the Open Quantum Materials Database", "space_group": "C2/m", "cell": {"a": 9.199, "b": 6.065, "c": 7.541, "beta": 114.39}, "sites": [["Sr", "2a", 0, 0, 0], ["Ni", "4f", 0.25, 0.25, 0.5], ["V", "4i", 0.4179, 0, 0.2236], ["O", "4i", 0.1795, 0, 0.6322], ["O", "4i", 0.2865, 0, 0.984], ["O", "4i", 0.3002, 0, 0.3562], ["O", "8j", 0.033, 0.2634, 0.2729], ["H", "4i", 0.0703, 0, 0.6253], ["H", "4i", 0.2441, 0, 0.7874]]}}, "values": {"formation_energy_eV_per_atom": -1.918, "energy_above_hull_meV_per_atom": 3, "band_gap_eV": 3.17, "gap_is_direct": false, "least_direct_gap_eV": 3.19, "density_g_per_cm3": 3.97, "volume_Å3_per_atom": 10.37, "magnetic_order": "antiferromagnetic", "kind_of_order_is_decided_in_this_method": false, "net_moment_μB_per_formula_unit": 0.0, "dimensions_of_bonding": 3, "is_polar": false, "nearest_neighbours_Å": {"O–H": 0.97, "V–O": 1.68, "Ni–O": 2.04, "Sr–O": 2.57}, "neighbours": {"Sr": "8 O (4 at 2.57, 2 at 2.69 and 2 at 3.00 Å)", "Ni": "6 O (4 at 2.04 and 2 at 2.09 Å) [NiO₆ octahedron, angles 84 to 96°]", "V": "4 O (1 at 1.68, 2 at 1.72 and 1 at 1.74 Å) [VO₄ tetrahedron]", "O1": "2 H at 0.97 and 1.04 Å (99° apart) and 2 Ni at 2.09 Å (Ni–O–Ni 95°)", "O2": "1 H at 1.46 Å (bonded to another atom), 1 V at 1.68 Å and 1 Sr at 2.69 Å", "O3": "1 V at 1.74 Å, 2 Ni at 2.04 Å and 1 Sr at 3.00 Å", "O4": "1 V at 1.72 Å, 1 Ni at 2.04 Å (V–O–Ni 122°) and 1 Sr at 2.57 Å", "H1": "1 O at 0.97 Å, facing 2 O at 2.22 Å (O–H···O 125°)", "H2": "1 O at 1.04 Å, facing 1 O at 1.46 Å (O–H···O 163°)"}, "shortest_distances_of_other_pairs_Å": {"Ni–Ni": 3.07, "Ni–V": 3.29, "Sr–V": 3.53, "V–V": 3.76, "Sr–Ni": 3.84}, "lowest_mixture_of_other_formulas": [{"formula": "Ni5V2O8(OH)4", "space_group": "C2/m", "share_of_atoms": 0.404, "formation_energy_eV_per_atom": -1.607, "structure_is_by_analogy": true}, {"formula": "Sr2V2O7", "space_group": "P-1", "share_of_atoms": 0.289, "formation_energy_eV_per_atom": -2.94, "structure_is_from": "the Materials Project"}, {"formula": "H2O", "space_group": "Cmc2_1", "share_of_atoms": 0.21, "formation_energy_eV_per_atom": -1.094, "structure_is_from": "the Materials Project"}, {"formula": "Ni2V2O7", "space_group": "P2_1/c", "share_of_atoms": 0.097, "formation_energy_eV_per_atom": -1.987, "structure_is_from": "the Materials Project"}], "energy_above_that_mixture_meV_per_atom": 3}, "notes_on_the_results": {"notes": ["Through its 8 O, Sr shares edges with 4 Ni and 2 V, and corners with 4 V. Through its 6 O, Ni shares edges with 2 Sr and 2 Ni, and corners with 4 V. Through its 4 O, V shares an edge with 1 Sr, and corners with 2 Sr and 4 Ni.", "The formation energy is relative to fcc Sr (ferromagnetic in r²SCAN, unlike the real metal; the moments lower that metal by about 8 meV per Sr atom), Ni's fitted energy, V's fitted energy, O₂'s fitted energy and H₂ molecules.", "The magnetic order is undecided, since the lowest states are too close to rank with confidence.", "The gap depends on the order: in r²SCAN+U and on the same k-points, another state, with a net moment of 4.0 μB per formula unit, has a gap that is 0.19 eV narrower.", "Occupations of the d shells' natural orbitals, out of 1 for each spin, with U = 2.4 eV on Ni and 1 eV on V: Ni, majority 1.00 × 3, 0.99 × 2 and minority 1.00, 0.99 × 2, 0.15, 0.12; V, 0.36, 0.35, 0.34, 0.29, 0.28 in both spins."]}, "run_times": {"relaxation_and_ground_state": ["The learned potential PET-OMat, first guess at the structure, which DFT may not use (19 atoms): 8 s on 4 vCPUs (AMD EPYC).", "r²SCAN+U single point, 8 runs (19 atoms): from 10 s (45 k-points, light settings) to 20 s (48 k-points, spin-polarised) on 4 vCPUs (Intel Xeon), summing to 2.0 min.", "r²SCAN+U single point, 11 runs (spin-polarised): from 12 s (19 atoms, 45 k-points, light settings) to 39 s (38 atoms, 96 k-points) on 16 vCPUs (Intel Xeon), summing to 3.9 min.", "r²SCAN+U relaxation (19 atoms, 48 k-points, spin-polarised, 8 steps): 22 s on 16 vCPUs (Intel Xeon).", "r²SCAN+U single point with band energies, 2 runs (38 atoms, 96 k-points, spin-polarised): 61 s (bands at 55 k-points) and 73 s (bands at 71 k-points) on 16 vCPUs (Intel Xeon).", "Together these used 1.9 vCPU-hours."]}}